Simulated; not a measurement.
{"series": "Fluorite oxides, in a cell of 32 formula units, as a (101) film at +2% strain", "what_changes": "the host", "about": "These values are gathered from the members' own records, and the series may have further members that aren't given here. A pair of members is compared in the methods that have both. The methods disagree on it if two put it in opposite orders, each by more than any stated margin, and it's otherwise too close to tell if one is within that margin. Signs are counted likewise. A percentage is null where the mean size is within the margin. Agreement between methods doesn't show that they're right.", "quantities": [{"quantity": "the monoclinic (P2₁/c) phase's energy over that of the polar phase in the film's named orientation, in meV per formula unit", "methods_and_checks": ["DFT, from structures that the learned potential PET-MAD proposed. Each semilocal functional has its own relaxations, and any other method is a single point on those of r²SCAN+rVV10. A film is a bulk cell, strained from its own composition's stress-free polar phase. This phase takes its lowest orientation on that plane in r²SCAN+rVV10, while the polar one that it's set against isn't turned. The other methods mostly keep that orientation, which needn't be their lowest. The nearest checks against measurements follow, for r²SCAN+rVV10. The tetragonal phase's energy over the monoclinic's at 0 K, against the heats of that change in hot HfO2 and ZrO2: 28% too high on 2 values (mark 30%); the change is 98% off. This missed our marks. Whether the dopants with which one lab found a high remanent polarisation (Y, La, Sr, Ba, Nd, Sm and Er) favour polar over monoclinic HfO2, at 6.25%, more than those with a low one (Al, Ga, In, Mg, Co and Ni): 42 of 42 pairs go the right way. This met our marks. The order within either group wasn't tested. Which way HfO2's phases move with more Y, Sr, Ba, Mg or Ce, against experiment: 5 of 6 go the right way. This met our marks. The wrong one is Mg's."], "members": [{"member": "Hf0.5Zr0.5O2", "r²SCAN+rVV10": 17.2, "r²SCAN": 13.6, "PBEsol": 10.8, "LDA": 16.7, "HSE06": 23.0}, {"member": "HfO2", "r²SCAN+rVV10": 19.0, "r²SCAN": 14.8, "PBEsol": 12.8, "LDA": 18.9, "HSE06": 39.4}, {"member": "ZrO2", "r²SCAN+rVV10": 14.2, "r²SCAN": 11.2, "PBEsol": 7.6, "LDA": 13.2, "HSE06": 7.5}], "agreement": {"margin": 2.0, "all methods": {"on_each_member's_sign": {"agree": 3, "disagree": 0}, "on_each_pair's_order": {"agree": 2, "disagree": 0, "too_close_to_tell": 1}}, "r²SCAN against r²SCAN+rVV10": {"on_each_member's_sign": {"agree": 3, "disagree": 0}, "on_each_pair's_order": {"agree": 2, "disagree": 0, "too_close_to_tell": 1}, "mean_difference": -3.6, "mean_absolute_difference_as_percent_of_the_mean_size": 21.4, "mean_absolute_difference_in_changes_between_members_as_percent_of_their_mean_size": 25.0}, "PBEsol against r²SCAN+rVV10": {"on_each_member's_sign": {"agree": 3, "disagree": 0}, "on_each_pair's_order": {"agree": 2, "disagree": 0, "too_close_to_tell": 1}, "mean_difference": -6.4, "mean_absolute_difference_as_percent_of_the_mean_size": 38.1, "mean_absolute_difference_in_changes_between_members_as_percent_of_their_mean_size": 8.3}, "LDA against r²SCAN+rVV10": {"on_each_member's_sign": {"agree": 3, "disagree": 0}, "on_each_pair's_order": {"agree": 2, "disagree": 0, "too_close_to_tell": 1}, "mean_difference": -0.533, "mean_absolute_difference_as_percent_of_the_mean_size": 3.2, "mean_absolute_difference_in_changes_between_members_as_percent_of_their_mean_size": 18.7}, "HSE06 against r²SCAN+rVV10": {"on_each_member's_sign": {"agree": 3, "disagree": 0}, "on_each_pair's_order": {"agree": 2, "disagree": 0, "too_close_to_tell": 1}, "mean_difference": 6.5, "mean_absolute_difference_as_percent_of_the_mean_size": 65.3, "mean_absolute_difference_in_changes_between_members_as_percent_of_their_mean_size": 564.6}}}, {"quantity": "the tetragonal (P4₂/nmc) phase's energy over that of the polar phase in the film's named orientation, in meV per formula unit", "methods_and_checks": ["DFT, from structures that the learned potential PET-MAD proposed. Each semilocal functional has its own relaxations, and any other method is a single point on those of r²SCAN+rVV10. A film is a bulk cell, strained from its own composition's stress-free polar phase. This phase takes its lowest orientation on that plane in r²SCAN+rVV10, while the polar one that it's set against isn't turned. The other methods mostly keep that orientation, which needn't be their lowest. The nearest checks against measurements follow, for r²SCAN+rVV10. The tetragonal phase's energy over the monoclinic's at 0 K, against the heats of that change in hot HfO2 and ZrO2: 28% too high on 2 values (mark 30%); the change is 98% off. This missed our marks. Whether the dopants with which one lab found a high remanent polarisation (Y, La, Sr, Ba, Nd, Sm and Er) favour polar over monoclinic HfO2, at 6.25%, more than those with a low one (Al, Ga, In, Mg, Co and Ni): 42 of 42 pairs go the right way. This met our marks. The order within either group wasn't tested. Which way HfO2's phases move with more Y, Sr, Ba, Mg or Ce, against experiment: 5 of 6 go the right way. This met our marks. The wrong one is Mg's."], "members": [{"member": "Hf0.5Zr0.5O2", "note": "Its own record lists a doubt. The cell that is listed as tetragonal is so only on average. It has distorted with the cell's own period, and only 62% of the Hf and Zr that could have eight bonds keep them. An undistorted tetragonal phase would lie higher.", "r²SCAN+rVV10": 36.9, "r²SCAN": 35.8, "PBEsol": 33.1, "LDA": 28.7, "HSE06": 37.3}, {"member": "HfO2", "note": "Its own record lists a doubt. The cell that is listed as tetragonal is so only on average. It has distorted with the cell's own period, and only 50% of the Hf and Zr that could have eight bonds keep them. An undistorted tetragonal phase would lie higher.", "r²SCAN+rVV10": 57.4, "r²SCAN": 55.3, "PBEsol": 50.9, "LDA": 49.9, "HSE06": 58.4}, {"member": "ZrO2", "r²SCAN+rVV10": 16.8, "r²SCAN": 18.6, "PBEsol": 16.6, "LDA": 6.9, "HSE06": 20.5}], "agreement": {"margin": 2.0, "all methods": {"on_each_member's_sign": {"agree": 3, "disagree": 0}, "on_each_pair's_order": {"agree": 3, "disagree": 0}}, "r²SCAN against r²SCAN+rVV10": {"on_each_member's_sign": {"agree": 3, "disagree": 0}, "on_each_pair's_order": {"agree": 3, "disagree": 0}, "mean_difference": -0.467, "mean_absolute_difference_as_percent_of_the_mean_size": 4.5, "mean_absolute_difference_in_changes_between_members_as_percent_of_their_mean_size": 9.6}, "PBEsol against r²SCAN+rVV10": {"on_each_member's_sign": {"agree": 3, "disagree": 0}, "on_each_pair's_order": {"agree": 3, "disagree": 0}, "mean_difference": -3.5, "mean_absolute_difference_as_percent_of_the_mean_size": 9.5, "mean_absolute_difference_in_changes_between_members_as_percent_of_their_mean_size": 15.5}, "LDA against r²SCAN+rVV10": {"on_each_member's_sign": {"agree": 3, "disagree": 0}, "on_each_pair's_order": {"agree": 3, "disagree": 0}, "mean_difference": -8.53, "mean_absolute_difference_as_percent_of_the_mean_size": 23.0, "mean_absolute_difference_in_changes_between_members_as_percent_of_their_mean_size": 5.9}, "HSE06 against r²SCAN+rVV10": {"on_each_member's_sign": {"agree": 3, "disagree": 0}, "on_each_pair's_order": {"agree": 3, "disagree": 0}, "mean_difference": 1.7, "mean_absolute_difference_as_percent_of_the_mean_size": 4.6, "mean_absolute_difference_in_changes_between_members_as_percent_of_their_mean_size": 8.1}}}, {"quantity": "the best-oriented polar phase's energy over that of the polar phase in the film's named orientation, in meV per formula unit", "methods_and_checks": ["DFT, from structures that the learned potential PET-MAD proposed. Each semilocal functional has its own relaxations, and any other method is a single point on those of r²SCAN+rVV10. A film is a bulk cell, strained from its own composition's stress-free polar phase. This phase takes its lowest orientation on that plane in r²SCAN+rVV10, while the polar one that it's set against isn't turned. The other methods mostly keep that orientation, which needn't be their lowest. The nearest checks against measurements follow, for r²SCAN+rVV10. The tetragonal phase's energy over the monoclinic's at 0 K, against the heats of that change in hot HfO2 and ZrO2: 28% too high on 2 values (mark 30%); the change is 98% off. This missed our marks. Whether the dopants with which one lab found a high remanent polarisation (Y, La, Sr, Ba, Nd, Sm and Er) favour polar over monoclinic HfO2, at 6.25%, more than those with a low one (Al, Ga, In, Mg, Co and Ni): 42 of 42 pairs go the right way. This met our marks. The order within either group wasn't tested. Which way HfO2's phases move with more Y, Sr, Ba, Mg or Ce, against experiment: 5 of 6 go the right way. This met our marks. The wrong one is Mg's."], "members": [{"member": "Hf0.5Zr0.5O2", "r²SCAN+rVV10": 0.0, "r²SCAN": 0.0, "PBEsol": 0.0, "LDA": 0.0, "HSE06": 0.0}, {"member": "HfO2", "r²SCAN+rVV10": 0.0, "r²SCAN": 0.0, "PBEsol": 0.0, "LDA": 0.0, "HSE06": 0.0}, {"member": "ZrO2", "r²SCAN+rVV10": 0.0, "r²SCAN": 0.0, "PBEsol": 0.0, "LDA": 0.0, "HSE06": 0.0}], "agreement": {"margin": 2.0, "all methods": {"on_each_member's_sign": {"agree": 0, "disagree": 0, "too_close_to_tell": 3}, "on_each_pair's_order": {"agree": 0, "disagree": 0, "too_close_to_tell": 3}}, "r²SCAN against r²SCAN+rVV10": {"on_each_member's_sign": {"agree": 0, "disagree": 0, "too_close_to_tell": 3}, "on_each_pair's_order": {"agree": 0, "disagree": 0, "too_close_to_tell": 3}, "mean_difference": 0.0, "mean_absolute_difference_as_percent_of_the_mean_size": null, "mean_absolute_difference_in_changes_between_members_as_percent_of_their_mean_size": null}, "PBEsol against r²SCAN+rVV10": {"on_each_member's_sign": {"agree": 0, "disagree": 0, "too_close_to_tell": 3}, "on_each_pair's_order": {"agree": 0, "disagree": 0, "too_close_to_tell": 3}, "mean_difference": 0.0, "mean_absolute_difference_as_percent_of_the_mean_size": null, "mean_absolute_difference_in_changes_between_members_as_percent_of_their_mean_size": null}, "LDA against r²SCAN+rVV10": {"on_each_member's_sign": {"agree": 0, "disagree": 0, "too_close_to_tell": 3}, "on_each_pair's_order": {"agree": 0, "disagree": 0, "too_close_to_tell": 3}, "mean_difference": 0.0, "mean_absolute_difference_as_percent_of_the_mean_size": null, "mean_absolute_difference_in_changes_between_members_as_percent_of_their_mean_size": null}, "HSE06 against r²SCAN+rVV10": {"on_each_member's_sign": {"agree": 0, "disagree": 0, "too_close_to_tell": 3}, "on_each_pair's_order": {"agree": 0, "disagree": 0, "too_close_to_tell": 3}, "mean_difference": 0.0, "mean_absolute_difference_as_percent_of_the_mean_size": null, "mean_absolute_difference_in_changes_between_members_as_percent_of_their_mean_size": null}}}, {"quantity": "the polar phase's gap, in eV", "methods_and_checks": ["DFT, from structures that the learned potential PET-MAD proposed. Each semilocal functional has its own relaxations, and any other method is a single point on those of r²SCAN+rVV10. A film is a bulk cell, strained from its own composition's stress-free polar phase. The gap counts a defect's level. The nearest checks against measurements follow. The HSE06 gap, against a film of Hf0.5Zr0.5O2: 6% too high on 1 value (mark 10%). This met our marks."], "members": [{"member": "Hf0.5Zr0.5O2", "r²SCAN+rVV10": 4.48, "r²SCAN": 4.49, "PBEsol": 3.95, "LDA": 3.96, "HSE06": 5.63}, {"member": "HfO2", "r²SCAN+rVV10": 4.9, "r²SCAN": 4.93, "PBEsol": 4.32, "LDA": 4.29, "HSE06": 6.07}, {"member": "ZrO2", "r²SCAN+rVV10": 4.34, "r²SCAN": 4.36, "PBEsol": 3.81, "LDA": 3.82, "HSE06": 5.48}], "agreement": {"margin": 0.03, "all methods": {"on_each_member's_sign": {"agree": 3, "disagree": 0}, "on_each_pair's_order": {"agree": 3, "disagree": 0}}, "r²SCAN against r²SCAN+rVV10": {"on_each_member's_sign": {"agree": 3, "disagree": 0}, "on_each_pair's_order": {"agree": 3, "disagree": 0}, "mean_difference": 0.02, "mean_absolute_difference_as_percent_of_the_mean_size": 0.4, "mean_absolute_difference_in_changes_between_members_as_percent_of_their_mean_size": 3.6}, "PBEsol against r²SCAN+rVV10": {"on_each_member's_sign": {"agree": 3, "disagree": 0}, "on_each_pair's_order": {"agree": 3, "disagree": 0}, "mean_difference": -0.547, "mean_absolute_difference_as_percent_of_the_mean_size": 12.0, "mean_absolute_difference_in_changes_between_members_as_percent_of_their_mean_size": 8.9}, "LDA against r²SCAN+rVV10": {"on_each_member's_sign": {"agree": 3, "disagree": 0}, "on_each_pair's_order": {"agree": 3, "disagree": 0}, "mean_difference": -0.55, "mean_absolute_difference_as_percent_of_the_mean_size": 12.0, "mean_absolute_difference_in_changes_between_members_as_percent_of_their_mean_size": 16.1}, "HSE06 against r²SCAN+rVV10": {"on_each_member's_sign": {"agree": 3, "disagree": 0}, "on_each_pair's_order": {"agree": 3, "disagree": 0}, "mean_difference": 1.15, "mean_absolute_difference_as_percent_of_the_mean_size": 25.2, "mean_absolute_difference_in_changes_between_members_as_percent_of_their_mean_size": 5.4}}}, {"quantity": "the barrier to uniform reversal by the tetragonal structure, in meV per formula unit", "methods_and_checks": ["DFT, from structures that the learned potential PET-MAD proposed. Each semilocal functional has its own relaxations, and any other method is a single point on those of r²SCAN+rVV10. A film is a bulk cell, strained from its own composition's stress-free polar phase. A barrier is its top over the starting state, so it leaves out the larger climb from any lower structure on the way. Barriers have no measured values. The nearest checks against measurements follow, for r²SCAN+rVV10. The steepest slope of a uniform reversal's energy against its polarisation, on the route where it's least, against the coercive fields along c of (111) HfO2 films with Ce, Y or Zr: 7.7 times as large on 5 values (mark 50%). This missed our marks. Films switch by nuclei and moving walls."], "members": [{"member": "Hf0.5Zr0.5O2", "r²SCAN+rVV10": 43.4, "r²SCAN": 42.0, "PBEsol": 41.3, "LDA": 41.1, "HSE06": 42.3}, {"member": "HfO2", "r²SCAN+rVV10": 64.5, "r²SCAN": 61.3, "PBEsol": 60.5, "LDA": 62.6, "HSE06": 64.3}, {"member": "ZrO2", "r²SCAN+rVV10": 26.4, "r²SCAN": 24.0, "PBEsol": 26.1, "LDA": 25.4, "HSE06": 23.8}], "agreement": {"margin": 2.0, "all methods": {"on_each_member's_sign": {"agree": 3, "disagree": 0}, "on_each_pair's_order": {"agree": 3, "disagree": 0}}, "r²SCAN against r²SCAN+rVV10": {"on_each_member's_sign": {"agree": 3, "disagree": 0}, "on_each_pair's_order": {"agree": 3, "disagree": 0}, "mean_difference": -2.33, "mean_absolute_difference_as_percent_of_the_mean_size": 5.2, "mean_absolute_difference_in_changes_between_members_as_percent_of_their_mean_size": 4.7}, "PBEsol against r²SCAN+rVV10": {"on_each_member's_sign": {"agree": 3, "disagree": 0}, "on_each_pair's_order": {"agree": 3, "disagree": 0}, "mean_difference": -2.13, "mean_absolute_difference_as_percent_of_the_mean_size": 4.8, "mean_absolute_difference_in_changes_between_members_as_percent_of_their_mean_size": 9.7}, "LDA against r²SCAN+rVV10": {"on_each_member's_sign": {"agree": 3, "disagree": 0}, "on_each_pair's_order": {"agree": 3, "disagree": 0}, "mean_difference": -1.73, "mean_absolute_difference_as_percent_of_the_mean_size": 3.9, "mean_absolute_difference_in_changes_between_members_as_percent_of_their_mean_size": 3.4}, "HSE06 against r²SCAN+rVV10": {"on_each_member's_sign": {"agree": 3, "disagree": 0}, "on_each_pair's_order": {"agree": 3, "disagree": 0}, "mean_difference": -1.3, "mean_absolute_difference_as_percent_of_the_mean_size": 2.9, "mean_absolute_difference_in_changes_between_members_as_percent_of_their_mean_size": 6.3}}}, {"quantity": "the barrier to uniform reversal across the cation planes, in meV per formula unit", "methods_and_checks": ["DFT, from structures that the learned potential PET-MAD proposed. Each semilocal functional has its own relaxations, and any other method is a single point on those of r²SCAN+rVV10. A film is a bulk cell, strained from its own composition's stress-free polar phase. A barrier is its top over the starting state, so it leaves out the larger climb from any lower structure on the way. Barriers have no measured values. The nearest checks against measurements follow, for r²SCAN+rVV10. The steepest slope of a uniform reversal's energy against its polarisation, on the route where it's least, against the coercive fields along c of (111) HfO2 films with Ce, Y or Zr: 7.7 times as large on 5 values (mark 50%). This missed our marks. Films switch by nuclei and moving walls."], "members": [{"member": "Hf0.5Zr0.5O2", "r²SCAN+rVV10": 180.9, "r²SCAN": 193.3, "PBEsol": 182.5, "LDA": 181.8, "HSE06": 211.2}, {"member": "HfO2", "r²SCAN+rVV10": 199.0, "r²SCAN": 211.9, "PBEsol": 199.2, "LDA": 198.3, "HSE06": 226.1}, {"member": "ZrO2", "r²SCAN+rVV10": 162.6, "r²SCAN": 175.0, "PBEsol": 165.7, "LDA": 165.1, "HSE06": 196.8}], "agreement": {"margin": 2.0, "all methods": {"on_each_member's_sign": {"agree": 3, "disagree": 0}, "on_each_pair's_order": {"agree": 3, "disagree": 0}}, "r²SCAN against r²SCAN+rVV10": {"on_each_member's_sign": {"agree": 3, "disagree": 0}, "on_each_pair's_order": {"agree": 3, "disagree": 0}, "mean_difference": 12.6, "mean_absolute_difference_as_percent_of_the_mean_size": 6.9, "mean_absolute_difference_in_changes_between_members_as_percent_of_their_mean_size": 1.4}, "PBEsol against r²SCAN+rVV10": {"on_each_member's_sign": {"agree": 3, "disagree": 0}, "on_each_pair's_order": {"agree": 3, "disagree": 0}, "mean_difference": 1.63, "mean_absolute_difference_as_percent_of_the_mean_size": 0.9, "mean_absolute_difference_in_changes_between_members_as_percent_of_their_mean_size": 8.0}, "LDA against r²SCAN+rVV10": {"on_each_member's_sign": {"agree": 3, "disagree": 0}, "on_each_pair's_order": {"agree": 3, "disagree": 0}, "mean_difference": 0.9, "mean_absolute_difference_as_percent_of_the_mean_size": 0.8, "mean_absolute_difference_in_changes_between_members_as_percent_of_their_mean_size": 8.8}, "HSE06 against r²SCAN+rVV10": {"on_each_member's_sign": {"agree": 3, "disagree": 0}, "on_each_pair's_order": {"agree": 3, "disagree": 0}, "mean_difference": 30.5, "mean_absolute_difference_as_percent_of_the_mean_size": 16.9, "mean_absolute_difference_in_changes_between_members_as_percent_of_their_mean_size": 19.5}}}, {"quantity": "the barrier on the lowest free path found, in meV per formula unit", "methods_and_checks": ["DFT, from structures that the learned potential PET-MAD proposed. Each semilocal functional has its own relaxations, and any other method is a single point on those of r²SCAN+rVV10. A film is a bulk cell, strained from its own composition's stress-free polar phase. A barrier is its top over the starting state, so it leaves out the larger climb from any lower structure on the way. On a free path the rows of atoms needn't reverse in step, so its barrier depends on the cell's size. The main method is r²SCAN+rVV10. The other methods have only the saddle that is highest in the main one. Barriers have no measured values. The nearest checks against measurements follow, for r²SCAN+rVV10. The steepest slope of a uniform reversal's energy against its polarisation, on the route where it's least, against the coercive fields along c of (111) HfO2 films with Ce, Y or Zr: 7.7 times as large on 5 values (mark 50%). This missed our marks. Films switch by nuclei and moving walls."], "members": [{"member": "Hf0.5Zr0.5O2", "note": "Its rows are in step at its top.", "r²SCAN+rVV10": 41.8, "r²SCAN": 37.7, "PBEsol": 39.3, "LDA": 38.1, "HSE06": 41.0}, {"member": "HfO2", "r²SCAN+rVV10": 54.4, "r²SCAN": 54.7, "PBEsol": 50.1, "LDA": 52.7}, {"member": "ZrO2", "note": "Its rows are in step at its top.", "r²SCAN+rVV10": 25.9, "r²SCAN": 23.6, "PBEsol": 25.5, "LDA": 24.5, "HSE06": 23.3}]}, {"quantity": "the polarisation that reverses by the tetragonal structure, in μC/cm²", "methods_and_checks": ["DFT, from structures that the learned potential PET-MAD proposed. Each semilocal functional has its own relaxations, and any other method is a single point on those of r²SCAN+rVV10. A film is a bulk cell, strained from its own composition's stress-free polar phase. The nearest checks against measurements follow, for r²SCAN+rVV10. The polarisation by the tetragonal route, against spontaneous ones inferred from Y-doped HfO2 films: 12% off on 3 values (mark 20%). This met our marks. That polarisation, against √3 times the remanent one of (111) HfO2 films with Ce, Y or Zr: 2.1 times as large on 5 values (mark 20%); the changes are 46% off; 2 of 2 go the right way. This missed our marks. A remanent value counts only the part of a film that is polar and switches."], "members": [{"member": "Hf0.5Zr0.5O2", "r²SCAN+rVV10": 48.1, "r²SCAN": 45.7, "PBEsol": 48.8, "LDA": 51.3}, {"member": "HfO2", "r²SCAN+rVV10": 48.7, "r²SCAN": 46.5, "PBEsol": 49.2, "LDA": 51.9}, {"member": "ZrO2", "r²SCAN+rVV10": 47.4, "r²SCAN": 44.8, "PBEsol": 48.3, "LDA": 50.8}], "agreement": {"margin": 0.3, "all methods": {"on_each_member's_sign": {"agree": 3, "disagree": 0}, "on_each_pair's_order": {"agree": 3, "disagree": 0}}, "r²SCAN against r²SCAN+rVV10": {"on_each_member's_sign": {"agree": 3, "disagree": 0}, "on_each_pair's_order": {"agree": 3, "disagree": 0}, "mean_difference": -2.4, "mean_absolute_difference_as_percent_of_the_mean_size": 5.0, "mean_absolute_difference_in_changes_between_members_as_percent_of_their_mean_size": 30.8}, "PBEsol against r²SCAN+rVV10": {"on_each_member's_sign": {"agree": 3, "disagree": 0}, "on_each_pair's_order": {"agree": 3, "disagree": 0}, "mean_difference": 0.7, "mean_absolute_difference_as_percent_of_the_mean_size": 1.5, "mean_absolute_difference_in_changes_between_members_as_percent_of_their_mean_size": 30.8}, "LDA against r²SCAN+rVV10": {"on_each_member's_sign": {"agree": 3, "disagree": 0}, "on_each_pair's_order": {"agree": 3, "disagree": 0}, "mean_difference": 3.27, "mean_absolute_difference_as_percent_of_the_mean_size": 6.8, "mean_absolute_difference_in_changes_between_members_as_percent_of_their_mean_size": 15.4}}}, {"quantity": "the polarisation that reverses across the cation planes, in μC/cm²", "methods_and_checks": ["DFT, from structures that the learned potential PET-MAD proposed. Each semilocal functional has its own relaxations, and any other method is a single point on those of r²SCAN+rVV10. A film is a bulk cell, strained from its own composition's stress-free polar phase. The nearest checks against measurements follow, for r²SCAN+rVV10. The polarisation by the tetragonal route, against spontaneous ones inferred from Y-doped HfO2 films: 12% off on 3 values (mark 20%). This met our marks. That polarisation, against √3 times the remanent one of (111) HfO2 films with Ce, Y or Zr: 2.1 times as large on 5 values (mark 20%); the changes are 46% off; 2 of 2 go the right way. This missed our marks. A remanent value counts only the part of a film that is polar and switches."], "members": [{"member": "Hf0.5Zr0.5O2", "r²SCAN+rVV10": 70.5, "r²SCAN": 72.2, "PBEsol": 70.1, "LDA": 69.6}, {"member": "HfO2", "r²SCAN+rVV10": 70.8, "r²SCAN": 72.4, "PBEsol": 70.4, "LDA": 69.8}, {"member": "ZrO2", "r²SCAN+rVV10": 70.2, "r²SCAN": 72.2, "PBEsol": 69.9, "LDA": 69.3}], "agreement": {"margin": 0.3, "all methods": {"on_each_member's_sign": {"agree": 3, "disagree": 0}, "on_each_pair's_order": {"agree": 0, "disagree": 0, "too_close_to_tell": 3}}, "r²SCAN against r²SCAN+rVV10": {"on_each_member's_sign": {"agree": 3, "disagree": 0}, "on_each_pair's_order": {"agree": 0, "disagree": 0, "too_close_to_tell": 3}, "mean_difference": 1.77, "mean_absolute_difference_as_percent_of_the_mean_size": 2.5, "mean_absolute_difference_in_changes_between_members_as_percent_of_their_mean_size": 66.7}, "PBEsol against r²SCAN+rVV10": {"on_each_member's_sign": {"agree": 3, "disagree": 0}, "on_each_pair's_order": {"agree": 1, "disagree": 0, "too_close_to_tell": 2}, "mean_difference": -0.367, "mean_absolute_difference_as_percent_of_the_mean_size": 0.5, "mean_absolute_difference_in_changes_between_members_as_percent_of_their_mean_size": 16.7}, "LDA against r²SCAN+rVV10": {"on_each_member's_sign": {"agree": 3, "disagree": 0}, "on_each_pair's_order": {"agree": 1, "disagree": 0, "too_close_to_tell": 2}, "mean_difference": -0.933, "mean_absolute_difference_as_percent_of_the_mean_size": 1.3, "mean_absolute_difference_in_changes_between_members_as_percent_of_their_mean_size": 16.7}}}]}